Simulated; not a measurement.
{"formula": "TaPt6Ag", "space_group": "P4/mmm", "property": "relaxed structure and formation energy", "method": {"name": "r²SCAN", "program": "our DFT code", "known_error": "On alloys and other crystals with few anions or none in our tests, it missed measured formation enthalpies by 0.05 eV per atom and volumes by 1.5% on average. Its competing phases and elements may have used one too. Put on one zero, their energies agreed within 0.13 meV per atom in nine of ten, but about one magnetic run in fifty ended in another state."}, "notes": ["A learned potential took the relaxation's first steps, and DFT finished it. No distortion of lower symmetry was looked for, except any that an order of spins or orbitals brings, so the crystal may be unstable against one.", "The values with spin–orbit coupling rest on a further run, with no atom moved. All the others leave it out. In our tests on six compounds, our DFT code and VASP differed by 0.01 eV per atom on average in the coupling's effect on the formation energy.", "The hull is built from a list of measured and predicted phases of these elements, in the same method. Most of those were relaxed by a learned potential and then loosely by DFT, which in a few left the potential's cell as it was.", "In our tests the cohesive energies of 22 transition metals missed by 0.4 eV per atom on average, and a compound carries its elements' errors in proportion.", "The states at the Fermi level are averaged over about 0.1 eV.", "A label such as Pt1 counts that element's sites, in the structure's order.", "The formation energy is relative to bcc Ta, fcc Pt and fcc Ag.", "Our list of phases has no other structure of this formula, so none was compared."], "values": {"formation_energy_eV_per_atom": -0.46, "energy_above_hull_meV_per_atom": 0, "cohesive_energy_eV_per_atom": 6.07, "band_gap_eV": 0.0, "states_at_fermi_level_per_eV_per_atom": 0.74, "unenhanced_sommerfeld_coefficient_mJ_per_K2_per_mol_of_atoms": 1.74, "density_g_per_cm3": 19.41, "volume_Å3_per_atom": 15.61, "magnetic_order": "none", "formation_energy_with_spin_orbit_eV_per_atom": -0.438, "band_gap_with_spin_orbit_eV": 0.0, "states_at_fermi_level_with_spin_orbit_per_eV_per_atom": 0.73, "dimensions_of_bonding": 3, "is_polar": false, "nearest_neighbours_Å": {"Pt–Pt": 2.75, "Ta–Pt": 2.75, "Pt–Ag": 2.82}, "neighbours": {"Ta": "12 Pt (8 at 2.75 and 4 at 2.82 Å) [cuboctahedron]", "Pt1": "8 Pt at 2.75 Å and 4 Ta at 2.82 Å [cuboctahedron]", "Pt2": "4 Ag at 2.82 Å and 8 Pt at 2.85 Å [cuboctahedron]", "Pt3": "2 Ta at 2.75 Å, 8 Pt (2 at 2.75, 4 at 2.82 and 2 at 2.85 Å) and 2 Ag at 2.85 Å [cuboctahedron]", "Ag": "12 Pt (4 at 2.82 and 8 at 2.85 Å) [cuboctahedron]"}, "shortest_distances_of_other_pairs_Å": {"Ta–Ag": 3.93, "Ta–Ta": 3.98, "Ag–Ag": 3.98}, "lowest_mixture_of_other_formulas": [{"formula": "TaPt8", "space_group": "I4/mmm", "share_of_atoms": 0.643, "formation_energy_eV_per_atom": -0.445, "structure_is_by_analogy": true}, {"formula": "TaPt3", "space_group": "P2_1/m", "share_of_atoms": 0.214, "formation_energy_eV_per_atom": -0.769, "structure_is_from": "the Materials Project"}, {"formula": "PtAg7", "space_group": "Fm-3m", "share_of_atoms": 0.143, "formation_energy_eV_per_atom": -0.026, "structure_is_from": "Alexandria"}], "energy_above_that_mixture_meV_per_atom": -5}, "structure": {"cell": {"a": 3.984, "c": 7.865}, "sites": [["Ta", "1a", 0, 0, 0], ["Pt", "1c", 0.5, 0.5, 0], ["Pt", "1d", 0.5, 0.5, 0.5], ["Pt", "4i", 0, 0.5, 0.2409], ["Ag", "1b", 0, 0, 0.5]], "relaxed_in": "r²SCAN", "before_relaxation": {"source": "a guess, made by putting other elements into another crystal's structure, and relaxing or resizing it with learned potentials", "space_group": "P4/mmm", "cell": {"a": 3.982, "c": 7.89}, "sites": [["Ta", "1a", 0, 0, 0], ["Pt", "1c", 0.5, 0.5, 0], ["Pt", "1d", 0.5, 0.5, 0.5], ["Pt", "4i", 0, 0.5, 0.2422], ["Ag", "1b", 0, 0, 0.5]]}}, "notes_on_the_results": {"notes": ["The relaxed crystal is itself among the listed phases, one built by analogy with a form of TaPd₆Ag.", "No lower state came from starting with parallel or opposed spins."]}, "run_times": {"relaxation_and_ground_state": ["The learned potential PET-MAD, first guess at the structure, which DFT may not use (8 atoms): 16 s on 4 vCPUs (AMD EPYC).", "Our DFT code, r²SCAN single point, 11 runs (8 atoms): from 7 s (64 k-points, spin-polarised) to 31 s (294 k-points, spin-polarised, light settings) on 4 vCPUs (AMD EPYC), summing to 2.7 min.", "Our DFT code, r²SCAN relaxation (8 atoms, 294 k-points, 5 steps): 11 s on 4 vCPUs (AMD EPYC).", "Our DFT code, r²SCAN single point with band energies (8 atoms, 384 k-points, bands at 178 k-points): 13 s on 4 vCPUs (AMD EPYC).", "Our DFT code, r²SCAN single point with density of states (8 atoms, 144 k-points, 1,152-point k-mesh for the density of states): 16 s on 4 vCPUs (AMD EPYC).", "Our DFT code, r²SCAN+SOC single point with density of states (8 atoms, 144 k-points, 1,152-point k-mesh for the density of states): 17 s on 16 vCPUs (AMD EPYC).", "Together these used 19 vCPU-minutes."]}}